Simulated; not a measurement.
{"formula": "LaCoRhSn2", "space_group": "P4/nmm", "property": "Bader charges", "method": {"name": "r²SCAN, with Bader's analysis of the density", "program": "our DFT code", "known_error": "In our tests on over 100 crystals, our DFT code's and VASP's mean charges of an element differed by 0.01 e in the median, and by about 0.3 e at most, in perchlorates, where our DFT code's match a calculation with all the electrons."}, "notes": ["Sites are numbered by element in the order of the structure's list, and are given only where an element's atoms differ by 0.05 e or more.", "A Bader charge is not an oxidation state: in a salt it's usually smaller, and in an alloy it also counts how the atoms share the space.", "Our own script averages the atoms' charges, and gives any maximum of the density on a bond between two like atoms of a non-metal or metalloid to those atoms.", "Electrons between the atoms, as in an electride, count as an atom's unless the density has a maximum there.", "The values leave out spin–orbit coupling.", "The remaining notes are on the crystal's structure and ground state.", "r²SCAN puts the magnetic metals Cr, Fe and Co too low in energy beside many of their compounds, so one that has been made can seem unstable, most of all where that element is among its competing phases.", "r²SCAN can give a metal moments that are too large, or that the real one lacks, and can choose the wrong order."], "caution": "The crystal's structure or ground state is in some doubt; see the notes after the results.", "structure": {"origin_choice": 2, "cell": {"a": 4.46, "c": 10.595}, "sites": [["La", "2c", 0.25, 0.25, 0.2539], ["Co", "2c", 0.25, 0.25, 0.6303], ["Rh", "2a", 0.75, 0.25, 0], ["Sn", "2b", 0.75, 0.25, 0.5], ["Sn", "2c", 0.25, 0.25, 0.8683]], "relaxed_in": "r²SCAN", "starting_structure": "a calculated one from the Open Quantum Materials Database"}, "values": {"mean_charges_e": {"La": 1.55, "Co": -0.56, "Rh": -0.8, "Sn": -0.1}, "charges_of_unlike_sites_e": {"Sn1": -0.26, "Sn2": 0.06}, "mean_basin_volumes_Å3": {"La": 22.4, "Co": 17.2, "Rh": 21.3, "Sn": 22.2}}, "ground_state": {"method": "r²SCAN", "program": "our DFT code", "energy_above_hull_meV_per_atom": 124, "magnetic_order": "antiferromagnetic"}, "notes_on_the_results": {"notes": ["The remaining notes are on the crystal's structure and ground state.", "In its magnetic order, a distortion strains the crystal by up to 0.5%, which is averaged out in the structure that is given."]}, "run_times": {"this_property": ["Our DFT code, r²SCAN single point with Bader charges (20 atoms, 216 k-points, spin-polarised): 81 s on 16 vCPUs (AMD EPYC)."]}}